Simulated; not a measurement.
{"formula": "La2MgIr3Al4", "space_group": "P-4m2", "property": "optical response and colour of a metal", "method": {"name": "r²SCAN", "program": "dft", "known_error": "In our tests on 21 metals, its reflectance near 633 nm missed the measured one by 4 percentage points in the median, but by 19 to 28 in copper, TiN and AuAl₂, and in an earlier test by 38 in VN."}, "notes": ["The spectrum is that of independent particles, without local fields or spin–orbit coupling. The free electrons' damping isn't calculated, but taken as 0.1 eV. The transitions between bands are smeared by 0.1 eV, and their lifetimes, which would smooth peaks and dips, are left out.", "A reflectance is a flat surface's at normal incidence, and the colour is that of its mirror reflection in daylight. They and ε are means over polarisations. The film is free-standing and has that mean ε, and the sunlight is AM1.5G. The sphere is far smaller than the wavelength, and a value for a range is a mean over photon energy. The dip is the lowest clear local minimum from 390 to 750 nm, and its place is only rough.", "r²SCAN misplaces the f levels of La, so the transitions from or to them are unreliable.", "The lowest plasmon is taken as the first energy at which ε₁ rises through zero with an ε₂ under 2, or under 5 if that zero is sharp. The strongest peak of energy loss can lie far higher. Over 8 eV ε₁ often grazes zero, so the plasmon can be many eV wide, and another zero could have counted. Its energy hasn't been tested against measurement."], "structure": {"cell": {"a": 4.192, "c": 11.202}, "sites": [["La", "2g", 0, 0.5, 0.2642], ["Mg", "1a", 0, 0, 0], ["Ir", "1b", 0.5, 0.5, 0], ["Ir", "2g", 0, 0.5, 0.6297], ["Al", "1c", 0.5, 0.5, 0.5], ["Al", "1d", 0, 0, 0.5], ["Al", "2g", 0, 0.5, 0.8603]], "relaxed_in": "r²SCAN", "starting_structure": "a calculated one from the Alexandria database"}, "values": {"unscreened_plasma_energy_of_free_electrons_eV": 3.73, "least_unscreened_plasma_energy_over_polarisations_eV": 2.16, "polarisation_of_plasmon_and_onset": "across c", "lowest_plasmon_eV": 14.72, "interband_onset_eV": null, "reflectance_percent": {"450 nm": 54, "550 nm": 49, "633 nm": 54, "650 nm": 54}, "permittivity_at_633_nm": {"ε1": -2.2, "ε2": 18}, "dip_in_reflectance": {"wavelength_nm": 560, "reflectance_percent": 48}, "interband_ε2": {"0.5 eV": 81, "0.75 eV": 55, "1 eV": 30, "1.25 eV": 28, "1.5 eV": 20, "2 eV": 17, "3 eV": 13, "5 eV": 7.4}, "plasmonic_quality_−ε1/ε2_at_633_nm": 0.13, "colour_CIELAB": {"L*": 77, "a*": 3, "b*": -3, "C*": 4}, "sunlight_absorbed_by_an_opaque_piece_percent": 39, "daylight_through_a_10_nm_film_percent": 27, "width_of_hyperbolic_range_eV": 0.0, "absorption_of_a_small_sphere_in_water_um2_per_um3": {"400 to 700 nm": 17, "700 to 1350 nm": 6.1}, "mean_interband_ε2_from_800_to_2500_nm": 40}, "ground_state": {"method": "r²SCAN", "program": "dft", "energy_above_hull_meV_per_atom": 96, "magnetic_order": "none"}, "notes_on_the_results": {"notes": ["The free electrons' plasma energy is 3.73 eV (4.3 across c and 2.2 along c). The plasmon is given for light polarised across c, where the crystal conducts best. That polarisation's ε₁ first rises through zero at 4.59 eV, but with an ε₂ of 6.4 that is too damped to count as a plasmon. The lowest zero that is sharp, or has little loss, is the plasmon at 14.72 eV.", "For light polarised across c, the ε₂ of the transitions between bands is already over 1 at 0.3 eV, the lowest energy that is looked at, so no onset is given. A clear window, in which it stays under 1 just above the plasmon, is looked for only where the plasmon lies under 5 eV.", "The absorption of a small sphere of it in water has no strong, clear peak between 0.5 and 5 eV, but rises to 65 μm² per μm³ by 5 eV. The sphere's plasmon needs ε₁ near −3.5 and a small ε₂.", "From 2.16 eV to 2.65 eV, ε₁ is negative for one polarisation and positive for another, and that is the widest of several such stretches. But to count as hyperbolic it has to be larger in size than ε₂ in both, and no such range is 0.05 eV wide. Within that stretch it comes nearest at 2.48 eV, where ε is −3.3 + 16i across c and 4.0 + 19i along c."]}, "run_times": {"this_property": ["r²SCAN single point with independent-particle optics (10 atoms, 288 k-points, 148 bands, k·p interpolation between the k-points): 1.8 min on 4 vCPUs (Intel Xeon)."]}}